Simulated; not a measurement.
{"formula": "TiTa2O6", "space_group": "C2/m", "property": "electronic permittivity and Born charges", "method": {"name": "HSE06 perturbation theory, with the ions held, on the structure from r²SCAN+U (U = 1.4 eV on Ti), in its magnetic order", "program": "dft", "known_error": "In our tests of HSE06 on 15 magnetic insulators, beside four in which it gave no value or didn't finish, the electronic permittivity was typically 6% from the measured one, and no crystal's mean error was much over 10%, except in two compounds of Eu, whose values were 20 and 51% too high."}, "notes": ["The indices and the reflectance, at normal incidence, hold well below the gap and above the vibrations, and the polarisability is by Clausius and Mossotti's relation. A single permittivity is a mean over directions, and the single index and the reflectance follow from the mean electronic permittivity. The principal indices are listed lowest first, and the birefringence is their spread.", "Tensors have x along a and y in the plane of a and b, and a Born tensor is that of the atom at its site's listed position, with a row for each direction of the field. An element's sites are numbered in the structure's order.", "The structure's stability wasn't tested in HSE06.", "The values leave out spin–orbit coupling.", "The remaining notes are on the crystal's structure and ground state.", "r²SCAN+U can choose the wrong magnetic order, or give one to a crystal that really has none.", "A U can give moments to a compound with one d electron that really has none, as it does the metal SrVO₃, and VO₂, whose ions really pair."], "caution": "Some of these results are doubtful; see the notes after them.", "values": {"electronic_permittivity": 7.16, "refractive_index": 2.68, "principal_refractive_indices": [2.292, 2.329, 3.289], "birefringence": 0.996, "reflectance_below_the_gap": 0.208, "electronic_polarisability_Å3_per_formula_unit": 16.6, "electronic_permittivity_tensor": [[8.05, 0, 2.78], [0, 5.42, 0], [2.78, 0, 8.02]], "born_charges_e": [{"site": "Ti", "mean": 4.19, "tensor": [[3.65, 0, -0.34], [0, 5.79, 0], [0.31, 0, 3.11]]}, {"site": "Ta1", "mean": 7.69, "tensor": [[7.2, 0, 0.99], [0, 7.5, 0], [-0.2, 0, 8.35]]}, {"site": "Ta2", "mean": 0.97, "tensor": [[0.49, 0, -6.47], [0, 2.25, 0], [-6.62, 0, 0.18]]}, {"site": "Ta3", "mean": 7.47, "tensor": [[8.88, 0, 1.4], [0, 5.04, 0], [1.48, 0, 8.48]]}, {"site": "O1", "mean": -3.81, "tensor": [[-3.14, 0, -2.1], [0, -4.6, 0], [-2.01, 0, -3.69]]}, {"site": "O2", "mean": -2.87, "tensor": [[-3.36, 0, 1.37], [0, -1.22, 0], [0.78, 0, -4.05]]}, {"site": "O3", "mean": -2.95, "tensor": [[-3.58, 0, -0.24], [0, -1.3, 0], [1.75, 0, -3.96]]}, {"site": "O4", "mean": -2.64, "tensor": [[-4.41, 0, 2.31], [0, -1.36, 0], [0.49, 0, -2.13]]}, {"site": "O5", "mean": -1.86, "tensor": [[-0.94, -1.99, 0.16], [-0.1, -3.61, -0.15], [0.31, -2.15, -1.02]]}]}, "structure": {"cell": {"a": 9.036, "b": 6.807, "c": 7.383, "beta": 114.06}, "sites": [["Ti", "4i", 0.3387, 0, 0.3366], ["Ta", "2a", 0, 0, 0], ["Ta", "2c", 0, 0, 0.5], ["Ta", "4i", 0.323, 0, 0.8147], ["O", "4g", 0, 0.2999, 0], ["O", "4i", 0.0903, 0, 0.2946], ["O", "4i", 0.2253, 0, 0.0228], ["O", "4i", 0.4305, 0, 0.64], ["O", "8j", 0.1702, 0.2099, 0.6703]], "relaxed_in": "r²SCAN+U (U = 1.4 eV on Ti)", "starting_structure": "a calculated one from the Materials Project"}, "ground_state": {"method": "r²SCAN+U", "program": "dft", "energy_above_hull_meV_per_atom": 35, "magnetic_order": "antiferromagnetic"}, "notes_on_the_results": {"notes": ["Those differ slightly, which adds to the error of any difference between the runs, and can by itself fail a check.", "The field's first k-mesh was too coarse, so HSE06's response is from a finer one.", "Where the gap without exact exchange is narrow or closed, as it is here, HSE06's electronic permittivity can be far off."]}, "run_times": {"this_property": ["HSE06 single point (18 atoms, 45 k-points, spin-polarised): 3.9 min on 16 vCPUs (Intel Xeon).", "HSE06 DFPT permittivity and Born charges with their ground state (18 atoms, 45 k-points, spin-polarised): 22 min on 32 vCPUs (AMD EPYC).", "PBEsol+U single point, 4 runs (18 atoms, spin-polarised): from 15 s (30 k-points, light settings) to 24 s (48 k-points) on 4 vCPUs (Intel Xeon), summing to 79 s.", "PBEsol+U single point, 2 runs (18 atoms, spin-polarised): 10 s (196 k-points) and 32 s (432 k-points) on 16 vCPUs (AMD EPYC).", "PBEsol+U search for the lowest filling of the orbitals, 2 runs (18 atoms, 16 k-points, spin-polarised, light settings): 11 to 67 s each on 4 vCPUs (Intel Xeon).", "PBEsol+U single point with band energies, 3 runs (18 atoms, 432 k-points, spin-polarised): from 22 s (bands at 34 k-points) to 94 s (bands at 334 k-points) on 16 vCPUs, summing to 2.8 min.", "HSE06 DFPT permittivity and Born charges with their ground state (18 atoms, 144 k-points, further k-points of its own for the field's response, spin-polarised): 45 min on 32 vCPUs (AMD EPYC).", "Together these used 38 vCPU-hours."]}}